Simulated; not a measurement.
{"formula": "Fe2WO6", "space_group": "Pnnm", "property": "orbital make-up of the electronic states", "method": {"name": "r²SCAN+U (U = 2.5 eV on Fe and 3 eV on W), with Löwdin's projections of the states", "program": "our DFT code", "known_error": "In our tests on eleven compounds of Cr to Ni, VASP's U, which acts on other orbitals than our DFT code's, gave the d states 1 to 9 points more of the valence edge, in one made the lowest empty state another band's, and moved the d states' centre up by up to 0.4 eV and the anion's p down by up to 0.6 in the five where those were compared, while another choice of orbitals often changes a share by 10 to 60% of itself."}, "notes": ["Our DFT code projects the states on free atoms' orbitals, made orthogonal by Löwdin's method, and our own script averages over energy, so counts and shares are approximate.", "A shell's centre is the mean energy of the middle 80% of its filled states, over all its element's atoms, and its marks are the means around their 10% and 90% points. Its count includes its share of the bonds, so a formally empty shell has one too.", "What a shell has below the lowest energy that is counted, as in the 2s bands of N, O and F, is left out, so its count can be short.", "Energies are from the valence-band top, and states are counted down to −12 eV. A shell may have gaps between its marks, so its centre is a mean and needn't be a level. Weight in a distant band can pull a mark far out, and the centre too.", "The U lowers the filled states of the shell that it acts on and raises the empty ones, so these figures depend on its size.", "The shares of the highest filled and the lowest empty state are means over any states that are degenerate with them. Those within 0.3 eV can differ, since a flatter band nearby can outweigh that state.", "The rest of the states lies in shells that aren't named, such as most elements' outer s, or in no orbital, as between the atoms. Most metals' empty p shells aren't projected on, so their neighbours' counts and shares take in part of that weight.", "These states are calculated without spin–orbit coupling, which would split W 5d.", "The remaining notes are on the crystal's structure and ground state.", "In our tests on oxides, the gap in r²SCAN with a U missed measured ones by 0.5 eV on average, and was about as often too wide as too narrow.", "r²SCAN+U can choose the wrong magnetic order, or give one to a crystal that really has none."], "structure": {"cell": {"a": 4.711, "b": 5.101, "c": 8.497}, "sites": [["Fe", "4e", 0, 0, 0.1923], ["W", "2c", 0, 0.5, 0], ["O", "4g", 0.1972, 0.1796, 0], ["O", "8h", 0.2298, 0.6577, 0.1639]], "relaxed_in": "r²SCAN+U (U = 2.5 eV on Fe and 3 eV on W)", "starting_structure": "a calculated one from the Alexandria database"}, "values": {"filled_shells": {"Fe 3d": {"electrons_per_atom": 5.6, "centre_eV": -5.65, "lower_mark_eV": -6.9, "upper_mark_eV": -1.7}, "W 5d": {"electrons_per_atom": 2.9, "centre_eV": -4.6, "lower_mark_eV": -6.6, "upper_mark_eV": -2.4}, "O 2p": {"electrons_per_atom": 5.0, "centre_eV": -2.76, "lower_mark_eV": -5.8, "upper_mark_eV": -0.6}}, "shares_within_0.3_eV_of_the_valence_band_top_percent": {"O 2p": 81, "Fe 3d": 14, "W 5d": 2, "the rest": 3}, "shares_within_0.3_eV_of_the_conduction_band_bottom_percent": {"Fe 3d": 74, "W 5d": 18, "O 2p": 7, "the rest": 2}, "shares_of_the_highest_filled_state_percent": {"O 2p": 81, "Fe 3d": 16, "W 5d": 1, "the rest": 2}, "shares_of_the_lowest_empty_state_percent": {"Fe 3d": 63, "W 5d": 27, "O 2p": 7, "the rest": 2}}, "ground_state": {"method": "r²SCAN+U", "program": "our DFT code", "energy_above_hull_meV_per_atom": 78, "magnetic_order": "antiferromagnetic"}, "notes_on_the_results": {"notes": ["The remaining notes are on the crystal's structure and ground state.", "Another structure of this formula, a measured one (COD 2310464) in space group Pbcn, lies 68 meV per atom below the crystal."]}, "run_times": {"this_property": ["Our DFT code, r²SCAN+U single point with density of states (18 atoms, 90 k-points, 924-point k-mesh for the density of states, spin-polarised): 2.0 min on 16 vCPUs (AMD EPYC)."]}}